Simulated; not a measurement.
{"formula": "Ni3Al", "space_group": "Pm-3m", "property": "sound speeds, the Debye temperature, and rough estimates of the thermal conductivity", "method": {"name": "Christoffel's equation for sound, starting from the crystal as relaxed in OFR2", "program": "VASP 6.6.1", "run_in": "OFR2", "by_quantity": ["Debye temperature, longitudinal speed of sound, transverse speed of sound: OFR2, from the elastic constants"], "in_general": "The elastic constants, from strained cells in the ground state's own method, give the speeds and the Debye temperature. Cahill's model gives the conductivity of a glass, and Slack's formula a rough one for the crystal, with no scattering calculated and the anharmonicity guessed from Poisson's ratio. In our test on 51 measured crystals, with r²SCAN's elastic constants, Slack's was typically off by a factor of 2.6, either way. The ground state's own program gives the stresses. Our own scripts fit the elastic constants to them, and apply the published formulas."}, "structure": {"cell": {"a": 3.52}, "sites": [["Ni", "3c", 0, 0.5, 0.5], ["Al", "1a", 0, 0, 0]], "relaxed_in": "OFR2", "starting_structure": "a calculated one from the Materials Project"}, "values": {"longitudinal_sound_speed_of_a_polycrystal_in_km/s": 6.66, "shear_sound_speed_of_a_polycrystal_in_km/s": 3.59, "Debye_mean_of_the_sound_speeds_in_km/s": 3.93, "highest_sound_speed_in_any_direction_in_km/s": 7.28, "lowest_sound_speed_in_any_direction_in_km/s": 2.64, "acoustic_impedance_of_a_polycrystal_in_MRayl": 51.5, "Debye_temperature_from_the_elastic_constants_in_K": 528, "least_lattice_thermal_conductivity_at_300_K_by_Cahill's_model_in_W/(m_K)": 1.27, "lattice_thermal_conductivity_at_300_K_by_Slack's_formula_in_W/(m_K)": null}, "notes_on_the_results": {"notes": ["Sound, from the elastic constants by VASP's OFR2: in a polycrystal 6.66 km/s lengthwise and 3.59 in shear, from a bulk modulus of 210 GPa, a shear modulus of 99.4 GPa and a density of 7.73 g/cm³. Its acoustic impedance is 51.5 MRayl.", "The three waves' speeds in km/s are 6.05, 4.39 and 4.39 along a. Over all directions they range from 2.64 to 7.28.", "Debye temperature: 528 K, from a mean speed of 3.93 km/s, which is over the single crystal's directions and weights the slowest waves most.", "Cahill's model gives 1.27 W/(m K) at 300 K for the conductivity that its lattice would have as a glass, which is roughly the least that it could have.", "In OFR2 it is a metal, whose electrons carry and scatter heat, so Slack's estimate is left out."]}, "run_times": {"this_calculation": ["The learned potential PET-OMat, finite-difference Hessian to precondition DFT's relaxation, 3 runs (4 atoms): 1 to 2 s each on 4 vCPUs (AMD EPYC), summing to 4 s.", "VASP, OFR2 relaxation in a fixed cell for the elastic constants, 2 runs (4 atoms, 21×21×21 k-mesh, spin-polarised, 1 step): 29 to 41 min each on 32 vCPUs (AMD EPYC).", "VASP, OFR2 relaxation in a fixed cell for the elastic constants (4 atoms, 21×21×21 k-mesh, spin-polarised, 1 step): 7.5 min on 16 vCPUs (AMD EPYC).", "Together these used 39 vCPU-hours."]}}